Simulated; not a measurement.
{"formula": "CdZn4Se4S", "space_group": "Imm2", "property": "point defect", "of": {"defect": "N on S's site"}, "method": {"name": "HSE06 supercell at one k-point, with the atoms held where r²SCAN left them after a search in PBEsol, and corrected for its size", "program": "VASP 6.6.1, with our DFT code for the band gap and the permittivities, and pydefect 0.10.1 for the correction", "known_error": "Only two deep acceptors' levels were checked, which were 0.06 and 0.13 eV deeper than measured."}, "notes": ["Only the nearest neighbours are listed, so longer bonds may be left out.", "The remaining notes are on the crystal's structure and ground state.", "The gap in r²SCAN is typically 20 to 30% too narrow, by our tests."], "caution": "Some of these results are doubtful; see the notes after them.", "structure": {"cell": {"a": 4.03, "b": 20.11, "c": 5.722}, "sites": [["Cd", "2a", 0, 0, 0], ["Zn", "4d", 0, 0.203, 0.0213], ["Zn", "4d", 0, 0.4007, 0.0198], ["Se", "4d", 0, 0.105, 0.2758], ["Se", "4d", 0, 0.3016, 0.2743], ["S", "2b", 0, 0.5, 0.2309]], "relaxed_in": "r²SCAN", "starting_structure": "a calculated one from the Materials Project"}, "values": {"host_band_gap_eV": 2.3, "stable_charges": [0, -1], "transition_levels": [{"charges": "0/-1", "above_valence_band_eV": null, "below_conduction_band_eV": null}]}, "ground_state": {"method": "r²SCAN", "program": "our DFT code", "energy_above_hull_meV_per_atom": 13, "magnetic_order": "none"}, "notes_on_the_results": {"notes": ["Charges from +3 to −1 were calculated, in a supercell of 50 atoms whose images lie 9.9 Å apart. There, at one mean-value k-point, away from Γ, VASP relaxed 15 defect structures with PBEsol, and then, with r²SCAN, the best at each charge that the defect held. A relaxation stops, often at its first step in the second functional, once it is predicted to gain under 4 meV more in the first or 8 meV in the second, and that gain is counted. One that runs out of steps may have up to 50 meV left. The size correction (after Kumagai and Oba) uses a static permittivity of 9.5.", "VASP then ran HSE06 on two of the defect's structures and on the perfect cell, with the atoms held. Those are the states that were stable in r²SCAN or might become so, and the hybrid hasn't tested any other charge. The valence-band top is the perfect cell's highest level, moved by r²SCAN's step from its k-point to the true top, and the gap of 2.3 eV is HSE06's by our DFT code.", "A carrier is widely spread in the hybrid. In so small a cell its exchange with itself and the size correction then make its level too deep, so that isn't settled. In our tests such acceptors came out 0.15 to 0.35 eV deeper than measured.", "As the Fermi level rises through the gap, the defect's charge goes from 0 to −1. (0/−1) isn't settled, and came out 0.16 eV above the valence-band top and 2.14 eV below the conduction-band bottom. No positive state was found to be stable in the gap.", "Counting from the valence-band top, the study from r²SCAN's energies, in the same gap, has (0/−1) not settled.", "At a charge of −1, it has 2 Zn at 1.94 Å and 2 Cd at 2.19 Å, where S had 2 Zn at 2.33 Å and 2 Cd at 2.54 Å. At a charge of 0, with one unpaired electron, it has 2 Zn at 1.94 Å and 2 Cd at 2.19 Å, where S had 2 Zn at 2.33 Å and 2 Cd at 2.54 Å.", "At a charge of 0 a carrier has a wide orbital, which in so small a cell gains up to 0.11 eV too much by exchange with itself, so it may be bound that much less. At a charge of 0 the structure wasn't relaxed in the hybrid, and may spread the hole too far in so polar a crystal, so its level may be deeper."]}, "run_times": {"this_property": ["Our DFT code, r²SCAN single point (10 atoms, 40 k-points): 6 s on 4 vCPUs (AMD EPYC 9R45).", "Our DFT code, HSE06 single point (10 atoms, 48 k-points): 54 s on 16 vCPUs (Intel Xeon).", "Our DFT code, r²SCAN single point with band energies (10 atoms, 100 k-points, bands at 4 k-points): 33 s on 4 vCPUs (Intel Xeon Platinum 8259CL).", "Our DFT code, r²SCAN DFPT Γ-point phonons, permittivity and Born charges with their ground state (10 atoms, 60 k-points, 405-point k-mesh for the density and further k-points of its own for the field's response): 6.5 min on 4 vCPUs (Intel Xeon 6975P-C).", "pydefect, finite-size charge corrections, 23 runs: 2 to 4 s each on 4 vCPUs (AMD EPYC), summing to 65 s.", "Its runs, timed or not, include those on the perfect crystal, and the semilocal search for the defect's structures."]}}